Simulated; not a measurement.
{"property": "core-level binding energies and their shifts (XPS)", "surface": "Si₀.₅Ge₀.₅(100), with OH on each dimer's Si and H on its Ge, on alternate sides of the row", "species": "ClF3 (chlorine trifluoride), after a reaction on the surface. It is split into Cl (bonded to the surface's Si) and 3 × F (bonded to the surface's Si). Within the adsorbate 3 Cl–F bonds opened. Within the slab 2 Si–Si bonds opened.", "structure_from": "r²SCAN+rVV10 in our DFT code relaxed it, after a search with a learned potential. That search was for the whole adsorbate and met this product on the way, so other products may lie lower, and the barrier to it wasn't calculated. In that functional it lies at -11.49 eV from the clean slab and the free adsorbate.", "series": ["Core levels of the products of the adsorption of fluorinating gases on Si₀.₅Ge₀.₅(100), with OH on each dimer's Si and H on its Ge, on alternate sides of the row, changing the gas", "Core levels of the products of the adsorption of the compounds MF3 on Si₀.₅Ge₀.₅(100), with OH on each dimer's Si and H on its Ge, on alternate sides of the row, changing the central atom M", "Core levels of the products of the adsorption of ClF3 on the hydroxylated (100) faces of Si and Ge, changing the share of Ge", "Core levels of the products of the adsorption of ClF3 on Si₀.₅Ge₀.₅(100), changing how the surface is ended"], "slab": "The slab was cut from the bulk crystal, with 7 atomic layers and an H-capped back. The lowest 2 layers and their H are held. The best arrangements from annealing with the learned potential PET-MAD-S were at most 0.01 eV lower in DFT. Here its cell has 28 Si, 28 Ge, 24 H, 4 O, Cl and 3 F in all, on 1.22 nm², which makes 0.82 of the added species per nm². The alloy is one random arrangement, with each layer half Ge and every dimer Si–Ge, whereas Ge gathers at a real face.", "definition": "A binding energy is the energy that takes one electron out of that atom's core shell, with the other electrons relaxed and the nuclei held, as in the main line of an X-ray photoelectron spectrum (XPS). It counts from the clean face's vacuum level, with the substrate's own lines held where they are on the clean face, as spectra are aligned in practice. A measured spectrum counts from the sample's Fermi level, and so lies several eV lower, so it's the distances between the lines here, the substrate's included, that compare with one. A shift is this line less the other, so that a positive one is a higher binding energy. Its initial-state part is the change in the depth of the shell's Kohn–Sham level without a hole, and its final-state part is the rest, which is negative where the hole is better screened. Satellites, multiplets and vibrations are left out.", "method": "Plane-wave PAW DFT in VASP 6.6.1, in r²SCAN, HSE06 and PBEsol, all on that one structure, with a cutoff of 450 eV, real-space projectors, Gaussian smearing of 0.05 eV, a shifted 2×2 mesh, and the Coulomb kernel cut off across the vacuum. The PAW files are Si_GW, Ge_d, H, O, Cl_GW and F. Each energy is the difference of two self-consistent total energies, with and without the hole (ΔSCF). The hole is spherical and has no spin, and the rest of the core is frozen. The runs have no spin. The electron leaves the slab. Our own classical correction turns the thin slab, with a hole in every cell, into a thick solid with one hole. It treats the hole as a charge in a layered dielectric (after Komsa and Pasquarello, Phys. Rev. Lett. 110, 095505, 2013), whose permittivity is the slab's own answer to a field in r²SCAN. With a hole the bands' fillings are held, with few or no empty bands, so VASP's warnings of too few bands and of their order are expected. The energy is minimised until a step gains under 3 meV, or for at most 16 steps (twice, if those still gain over 30), in PBEsol from the ground state's orbitals, and then in each other functional from the last one's. That aims at the state which grows out of the ground state, though where the hole pulls an empty level down, electrons can drift into it. Ge's 3d shell is in the valence, so a hole in its 3p shell stands in for one in 3d. HSE06 took one point of that mesh, plus r²SCAN's change from there to the whole mesh. Charges are Bader's, from critic2, and count the hole's own. They're only a rough guide to a shift, since a hole makes its atom's basin swell, and the border between two atoms of one element moves easily. So a species' gain of Bader electrons overstates what the hole draws from the slab, most of all where its atom is bonded to the surface. A bond here is a distance within about 0.4 Å of the sum of two covalent radii.", "scale": "The calculation gives only differences, so each functional is made to match one measured line of each element, which no shift depends on: Cl 2p3/2 at 207.39 eV in HCl gas (as given by Beach, 1985); F 1s at 694.31 eV in HF gas (as given by Beach, 1985); Si 2p3/2 at 107.1 eV in SiH4 gas (our estimate from the 107.3 eV that Ozaki et al., 2016 give for Si 2p, which we take for the doublet's centre); Ge 3d5/2 at 36.85 eV in GeH4 gas (our estimate from the unresolved doublet's 36.9 eV in Perry and Jolly, 1973, on a later calibration).", "known_errors": "Our lab check was on bare and ended faces of Si, Ge, diamond and SiC, small organic molecules on Si and Ge, and bare III–V faces. r²SCAN missed 31 measured shifts between two lines of one element in one sample by 0.12 eV on average, or 25% of their mean size (HSE06 by 0.12 eV and PBEsol by 0.14 eV), and by 0.6 at most, and had the right sign in 24 of the 25 of 0.2 eV or more. It missed 6 distances between lines of unlike elements by 0.17 eV on average, or 0.06% (HSE06 by 0.16 eV and PBEsol by 0.24 eV), and by 0.3 at most. In a change of those from one species or surface to another it missed by 0.23 eV, or 25% of the changes' mean size. That met our own marks. On the molecules by which we chose the PAW files, r²SCAN's shifts differed on average from those of all-electron PySCF, whose whole core relaxes, by 0.09 eV for Cl (3%; 7 molecules; 0.03 eV in the final-state part alone), 0.03 eV for F (3%; 8 molecules; 0.01 eV in the final-state part alone), 0.18 eV for Si (7%; 6 molecules; 0.11 eV in the final-state part alone) and 0.04 eV for Ge (1%; 5 molecules; 0.10 eV in the final-state part alone). In tests on a few insulators and semiconductors, a line moved by 0.03 eV on average and 0.16 at most with the holes twice as far apart, at the same coverage (21 holes, in PBEsol); by 0.03 eV on average and 0.10 at most with a thicker slab (9 holes, in PBEsol); by 0.01 eV on average and 0.08 at most with a finer k-mesh (15 holes, in PBEsol); by 0.03 eV on average and 0.13 at most with a cutoff of 600 eV and exact projectors (9 holes, in r²SCAN). Between our thin slabs of one compound, the distance of the substrate's own lines from each other varies by up to about 0.4 eV (0.7 in SrTiO₃). No shift of a surface species from a free molecule was checked against measurements, and such a one also has the error of the face's vacuum level. The lines are for this coverage, and include the field of the species in the other cells. In three PBEsol tests outside metals, a quarter of the coverage moved a line by 0.14 to 0.37 eV, or 14 to 27% of the species' change to the vacuum level. A line also depends on its structure: bonds 0.02 Å shorter moved one molecule's Hf 4f by 0.22 eV.", "substrate": {"about": "Its own lines are of a hole on one atom near the clean slab's middle, which is only 6 Å under its outermost atoms, moved by their initial-state shifts to the mean of that element's atoms there.", "binding_energy_eV": {"Si 2p3/2": {"r²SCAN": 103.64, "HSE06": 103.74, "PBEsol": 103.76}, "Ge 3d5/2": {"r²SCAN": 33.32, "HSE06": 33.42, "PBEsol": 33.37}}, "standard_deviation_of_those_atoms'_levels_in_r²SCAN_eV": {"Si": 0.15, "Ge": 0.1}, "electronic_permittivity_in_the_slab's_middle_in_r²SCAN": 12.2, "change_of_the_vacuum_level_from_the_clean_face's_in_r²SCAN_eV": 0.24}, "lines": [{"line": "Cl 2p3/2", "atom": "Cl1", "which_is": "Cl, bonded to Si of the surface", "atoms_like_it_with_itself": 1, "bond_lengths_ang": {"surface Si": [2.04]}, "height_over_the_clean_face's_outermost_heavy_atom_ang": 1.6, "binding_energy_eV": {"r²SCAN": 204.41, "HSE06": 204.39, "PBEsol": 204.35}, "shifts": [{"from": "free ClF3's Cl bonded to 3 F", "eV": {"r²SCAN": -8.38, "HSE06": -8.73, "PBEsol": -8.23}, "initial-state_part_in_r²SCAN_eV": -6.22, "final-state_part_in_r²SCAN_eV": -2.16}], "in_r²SCAN": {"bader_charge_without_and_with_the_hole_e": [-0.75, 0.02], "species'_gain_of_bader_electrons_with_the_hole": 0.23, "correction_for_the_hole's_images_already_included_eV": 2.91}}, {"line": "F 1s", "atom": "F2", "which_is": "F, bonded to Si of the surface", "atoms_like_it_with_itself": 2, "bond_lengths_ang": {"surface Si": [1.61]}, "height_over_the_clean_face's_outermost_heavy_atom_ang": -1.4, "binding_energy_eV": {"r²SCAN": 689.47, "HSE06": 689.38, "PBEsol": 689.43}, "shifts": [{"from": "free ClF3's F bonded to Cl (the mean of 3 such atoms, at 693.16 eV in r²SCAN, which lie from 692.35 to 694.77)", "eV": {"r²SCAN": -3.69, "HSE06": -3.73, "PBEsol": -3.75}, "initial-state_part_in_r²SCAN_eV": -2.03, "final-state_part_in_r²SCAN_eV": -1.66}], "in_r²SCAN": {"bader_charge_without_and_with_the_hole_e": [-0.85, -0.07], "species'_gain_of_bader_electrons_with_the_hole": 0.21, "range_of_the_like_atoms'_initial-state_shifts_from_this_one_eV": [0.0, 0.23], "correction_for_the_hole's_images_already_included_eV": 2.35}}, {"line": "F 1s", "atom": "F3", "which_is": "F, bonded to Si of the surface", "atoms_like_it_with_itself": 1, "bond_lengths_ang": {"surface Si": [1.59]}, "height_over_the_clean_face's_outermost_heavy_atom_ang": 0.1, "binding_energy_eV": {"r²SCAN": 690.87, "HSE06": 690.77, "PBEsol": 690.77}, "shifts": [{"from": "free ClF3's F bonded to Cl (the mean of 3 such atoms, at 693.16 eV in r²SCAN, which lie from 692.35 to 694.77)", "eV": {"r²SCAN": -2.29, "HSE06": -2.34, "PBEsol": -2.4}, "initial-state_part_in_r²SCAN_eV": -1.35, "final-state_part_in_r²SCAN_eV": -0.94}], "in_r²SCAN": {"bader_charge_without_and_with_the_hole_e": [-0.85, -0.04], "species'_gain_of_bader_electrons_with_the_hole": 0.15, "correction_for_the_hole's_images_already_included_eV": 2.69}}, {"line": "Si 2p3/2", "atom": "Si4", "which_is": "surface Si bonded to O and Ge, and to F and Cl of the species", "atoms_like_it_with_itself": 1, "bond_lengths_ang": {"O": [1.65], "Ge": [2.35], "species F": [1.59], "species Cl": [2.04]}, "height_over_the_clean_face's_outermost_heavy_atom_ang": 0.5, "binding_energy_eV": {"r²SCAN": 106.94, "HSE06": 107.01, "PBEsol": 106.77}, "shifts": [{"from": "the substrate's own line", "eV": {"r²SCAN": 3.31, "HSE06": 3.28, "PBEsol": 3.01}, "initial-state_part_in_r²SCAN_eV": 1.82, "final-state_part_in_r²SCAN_eV": 1.49}], "in_r²SCAN": {"bader_charge_without_and_with_the_hole_e": [2.4, 2.1], "correction_for_the_hole's_images_already_included_eV": 2.69}}, {"line": "Si 2p3/2", "atom": "Si5", "which_is": "surface Si bonded to 3 Ge, and to F of the species", "atoms_like_it_with_itself": 1, "bond_lengths_ang": {"Ge": [2.37, 2.38, 2.44], "species F": [1.61]}, "height_over_the_clean_face's_outermost_heavy_atom_ang": -2.7, "binding_energy_eV": {"r²SCAN": 104.72, "HSE06": 104.82, "PBEsol": 104.74}, "shifts": [{"from": "the substrate's own line", "eV": {"r²SCAN": 1.09, "HSE06": 1.08, "PBEsol": 0.98}, "initial-state_part_in_r²SCAN_eV": 0.78, "final-state_part_in_r²SCAN_eV": 0.31}], "in_r²SCAN": {"bader_charge_without_and_with_the_hole_e": [1.17, 0.43], "correction_for_the_hole's_images_already_included_eV": 2.26}}, {"line": "Si 2p3/2", "atom": "Si6", "which_is": "surface Si bonded to 2 Si and Ge, and to F of the species", "atoms_like_it_with_itself": 1, "bond_lengths_ang": {"Si": [2.34, 2.4], "Ge": [2.38], "species F": [1.62]}, "height_over_the_clean_face's_outermost_heavy_atom_ang": -2.9, "binding_energy_eV": {"r²SCAN": 104.68, "HSE06": 104.78, "PBEsol": 104.69}, "shifts": [{"from": "the substrate's own line", "eV": {"r²SCAN": 1.05, "HSE06": 1.05, "PBEsol": 0.93}, "initial-state_part_in_r²SCAN_eV": 0.63, "final-state_part_in_r²SCAN_eV": 0.42}], "in_r²SCAN": {"bader_charge_without_and_with_the_hole_e": [0.91, -0.06], "correction_for_the_hole's_images_already_included_eV": 2.26}}], "agreement_of_the_functionals": {"shifts_whose_sign_they_agree_on": 6, "shifts_whose_sign_they_disagree_on": 0, "their_mean_span": "0.20 eV, or 6% of the shifts' mean size"}, "clean_face's_top_atoms'_binding_energies_in_r²SCAN_eV": ["Si bonded to O and 3 Ge, 1.5 Å deep: 104.56", "Si bonded to O, Si and 2 Ge, 1.6 Å deep: 104.53", "Si bonded to O, 2 Si and Ge, 1.6 Å deep: 104.51"], "structure": {"about": "In Å, with z along the outward normal. The atoms with lines are numbered, and the rest of the species and the slab's nearest atoms follow.", "cell_ang": [[11.067, 0.0, 0.0], [0.0, 11.067, 0.0], [0.0, 0.0, 23.0]], "atoms": ["Cl1 0.00 0.00 0.00", "F2 -3.68 0.20 -2.98", "F3 -2.15 -1.42 -1.42", "Si4 -0.61 -1.62 -1.09", "Si5 -3.92 -0.81 -4.21", "Si6 -0.72 2.01 -4.43", "F -1.45 0.94 -3.46", "O -0.67 -2.97 -0.16", "H 0.17 -3.38 0.09", "Si 0.50 0.63 -5.87", "Ge 0.60 -2.15 -3.03", "Ge -4.67 -2.76 -3.09", "Ge -5.12 0.63 -5.68", "Ge 1.02 2.86 -3.05", "Si -2.26 3.40 -5.63", "Ge -2.31 -1.93 -5.66", "H -1.95 -4.29 -0.96", "H 1.64 -3.15 -2.49", "H -5.13 -2.39 -1.67", "H 0.54 3.21 -1.63", "Si -2.84 -4.40 -3.04", "O -2.48 -4.89 -1.51", "O 3.17 0.50 -1.62"]}, "run_times": ["the ground state of a slab in VASP, in PBEsol and then r²SCAN, with its answer to a field (88 atoms): 1,062 s on 16 vCPUs (Intel Xeon).", "the ground state of a slab in VASP, in PBEsol and then r²SCAN and then HSE06 (88 atoms): 1,278 s on 16 vCPUs (AMD EPYC).", "a core hole of a slab in VASP, in PBEsol and then r²SCAN, 6 runs (88 atoms): 406 to 672 s each on 16 vCPUs (AMD EPYC, Intel Xeon).", "a core hole of a slab in VASP, in PBEsol and then r²SCAN and then HSE06, 6 runs (88 atoms): 782 to 1,035 s each on 16 vCPUs (AMD EPYC, Intel Xeon)."]}